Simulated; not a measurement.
{"formula": "Tl2BiFeO6", "space_group": "C2/c", "property": "refractive index and optical absorption", "method": {"name": "r²SCAN+U by independent particles, moved to HSE06's gap, without excitons, local fields, phonons or spin–orbit coupling", "program": "dft", "known_error": "We have no test on magnets, and in our tests on 54 other crystals with direct gaps over 1.2 eV, it missed the refractive index measured below the gap by 3% on average."}, "notes": ["In a magnet one shift for all transitions is crude, and those within an ion's own shell, which colour many such crystals, are missing. If p, d or f levels of Tl and Bi form a band edge, spin–orbit coupling mixes them, which can brighten a weak or forbidden transition, though not one that parity forbids.", "The onsets share the error of HSE06's gap. In our tests on 44 magnetic insulators of 3d metals, HSE06 missed the measured gap, mostly an edge of absorption, by 0.7 eV on average, and was usually too wide.", "The remaining notes are on the crystal's structure and ground state.", "In our tests on oxides, the gap in r²SCAN with a U missed measured ones by 0.5 eV on average, and was about as often too wide as too narrow.", "r²SCAN+U can choose the wrong magnetic order, or give one to a crystal that really has none."], "structure": {"cell": {"a": 10.368, "b": 10.114, "c": 5.769, "beta": 94.24}, "sites": [["Tl", "8f", 0.1851, 0.1048, 0.3047], ["Bi", "4e", 0, 0.3975, 0.25], ["Fe", "4e", 0, 0.7808, 0.25], ["O", "8f", 0.0966, 0.2462, 0.0689], ["O", "8f", 0.1124, 0.3651, 0.6073], ["O", "8f", 0.1267, 0.0851, 0.6559]], "relaxed_in": "r²SCAN+U (U = 2.5 eV on Fe)", "starting_structure": "a calculated one from the Alexandria database"}, "values": {"refractive_index_at_long_wavelengths": 2.45, "electronic_permittivity": 6.0, "refractive_index_at_589_nm": 2.8, "refractive_index_at_589_nm_by_polarisation": {"at 29° from a": 2.66, "at 34° from c": 2.82, "along b": 2.91}, "birefringence_at_long_wavelengths": 0.139, "birefringence_at_589_nm": 0.252, "abbe_number": null, "onset_of_direct_absorption_at_1_per_μm_eV": 2.39, "onset_above_band_gap_eV": 0.03, "onset_of_direct_absorption_at_10_per_μm_eV": 2.46, "direct_absorption_at_589_nm_per_μm": 0, "efficiency_of_an_ideal_solar_cell_0.5_μm_thick_by_direct_absorption_percent": 14.4}, "ground_state": {"method": "r²SCAN+U", "program": "dft", "energy_above_hull_meV_per_atom": 126, "magnetic_order": "antiferromagnetic"}, "notes_on_the_results": {"notes": ["Every transition is moved up by 0.77 eV, which makes the least direct gap 2.39 eV, as in HSE06. The band gap in HSE06 is 2.36 eV, and without phonons nothing is absorbed between the two.", "The transition across r²SCAN+U's least direct gap is weak: its Kane energy 2|p|²/m is 0.25 eV, as a mean over polarisations. The first transition at that point whose mean Kane energy is 1 eV or more lies 1.63 eV higher. But absorption is strong just above that gap, so the transition across the least direct gap doesn't describe the edge.", "The polarisations' onsets lie close together: their spread, from where one reaches 1 per μm to where all do, is 0.07 eV.", "Up to 9 eV, the mean ε₂, smoothed by 0.1 eV, has a peak of 5.7 at 3.7 eV.", "The mean index rises by 0.3299 from 656 to 486 nm, for an Abbe number of 5.5, which doesn't count, since the crystal absorbs at or near those wavelengths.", "Sunlight (AM1.5G) offers 8.0 mA/cm² above the band gap of 2.36 eV, of which a film 500 nm thick on a mirror, with no reflection at its front, absorbs 7.6. With only the radiative loss of a perfect absorber with that gap, a film's efficiency would be 14.4%."]}, "run_times": {"this_property": ["HSE06 single point with band energies (40 atoms, 18 k-points, bands at 13 k-points, spin-polarised): 1.7 min on 32 vCPUs (Intel Xeon).", "r²SCAN+U single point with independent-particle optics (40 atoms, 64 k-points, 332 bands, k·p interpolation between the k-points, spin-polarised): 7.2 min on 16 vCPUs (Intel Xeon).", "r²SCAN+U single point with independent-particle optics (40 atoms, 64 k-points, 1 k-point for the optics, 78 empty bands, spin-polarised): 50 s on 16 vCPUs (AMD EPYC).", "Together these used 3.1 vCPU-hours."]}}